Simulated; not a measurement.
{"formula": "VMn5Ga2", "space_group": "I4/mmm", "property": "magnetic moments under pressure", "method": {"name": "r²SCAN, from cells of slightly less and more volume with the shape and atoms relaxed, at 0 K", "program": "dft", "known_error": "In our tests of r²SCAN on three strongly magnetic metals, the net moment's fall with pressure was within 12% of the measured one in two of them, but three times too small in YFe₂, and in 29 crystals whose d ln m/d ln V was 1 or more, another meta-GGA found no magnetic order in half, and typically differed by a factor of two in the rest."}, "notes": ["r²SCAN can give V, Cr or Mn moments that are too large, or that the real metal lacks, and may then make it far too soft. In one test, on ten metals in which a third or more of the atoms were of those elements and had at least 1 μB, three bulk moduli were 24 to 43% below the measured ones, and the rest within 18%.", "The remaining notes are on the crystal's structure and ground state.", "r²SCAN can give a metal moments that are too large, or that the real one lacks, and can choose the wrong order.", "r²SCAN's large moments on Mn made several metals' volumes over 5% too large in our tests."], "values": {"log_moment_slope_with_log_volume": 0.84, "hydrostatic_bulk_modulus_GPa": 81.6}, "structure": {"cell": {"a": 4.401, "c": 11.83}, "sites": [["V", "2a", 0, 0, 0], ["Mn", "2b", 0, 0, 0.5], ["Mn", "8g", 0, 0.5, 0.1227], ["Ga", "4e", 0, 0, 0.2484]], "relaxed_in": "r²SCAN", "starting_structure": "a calculated one from the Alexandria database"}, "ground_state": {"method": "r²SCAN", "program": "dft", "energy_above_hull_meV_per_atom": 52, "magnetic_order": "ferrimagnetic"}, "notes_on_the_results": {"notes": ["With 2% less and more volume (steps of 0.02 in ln V), and the shape and atoms relaxed, in the same magnetic order, the pressure changes by +1.68 and −1.58 GPa, which is a bulk modulus of 81.6 GPa. Each 1% of volume changes a by 0.33% and c by 0.34%.", "The integral of the spin density's size, which is 2.69 μB per atom, changes by −1.75% when squeezed and by +1.61% when stretched, so d ln m/d ln V is 0.84. The net moment changes by −0.151 and +0.127 μB per formula unit."]}, "run_times": {"this_property": ["r²SCAN relaxation in a fixed cell, 5 runs (8 atoms, 864 k-points, spin-polarised): from 12 s (1 step) to 26 s (3 steps) on 16 vCPUs, summing to 88 s."]}}